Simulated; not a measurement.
{"material": "amorphous SiO₂/largely crystalline HfO₂ with an oxide layer of 50% Na and 50% Ti", "family": "dipole layers between amorphous silica and largely crystalline hafnia", "design": {"dopant": "Ti", "codopant": "Na", "share": 50}, "added_cations_1e14_per_cm2": {"Na": 3.63, "Ti": 3.63}, "method": "Learned potentials made this structure. NEP89 quenched the two films, and PET-MAD relaxed them, and then, with every mass set to 25 u, melted the middle of the stack at 5000 K, held it at 3200 K for 4.5 ps, cooled it to 1400 K in 9 ps and then to 100 K, and relaxed it. r²SCAN at 500 eV (PAW, Γ point, dipole correction) then relaxed it for up to 12 steps, towards 0.12 eV/Å. Atoms tagged 0 stayed where the potentials put them, and those tagged 2 moved as one body. The undoped stacks' and crystalline oxides' values were calculated beforehand in the DFT code, with the same PAW files. A threshold shift is the vacuum step of a blank, which is the same stack with a layer of HfO₂, less this stack's.", "check_against_measurements": "This method missed its check: for six elements, differences between mean shifts were 0.32 V off, where 0.25 was allowed and predicting no change gives 0.44. That supports a large change's direction, and not its size. The other quantities are unchecked. No measured shift was compared for Na. Measured with Ti alone, in other stacks: about +0.25 V for 1 nm of its oxide (Maeng et al., Applied Physics Letters 96, 082905, 2010).", "limits": "There is no silicon channel, gate metal or fixed charge, and the layer was put at the interface by hand. The potentials have no explicit long-range electrostatics. PET-MAD's energies favour large dipoles more than r²SCAN's do, so it probably exaggerates differences between layers. The slab's free faces can set its gap. The melt's height is fixed by an assumed volume for each oxide, which the added thickness mostly repeats.", "note": "This is one small glass. Its step scatters from glass to glass by 0.6 to 1.2 V, depending on the layer, so only the mean of many is a prediction. A state's shares are as the DFT code divides it among the atoms, and another division would give other shares.", "zero_of_the_shifts": "The blank only adds HfO₂ to HfO₂, which should shift nothing, yet its vacuum step lies 0.26 ± 0.05 V from that of the stack with no layer, for an unknown cause. So the zero of these shifts is unsure by about that much, and those from the blank were mostly more negative than the measured ones.", "threshold_shift_of_all_cells_V": {"mean": -0.97, "standard_error": 0.075, "cells": 127, "mean_from_the_stack_with_no_layer": -0.704}, "r2SCAN": {"vacuum_step_hafnia_less_silica_eV": 0.216, "slab_gap_eV": 2.677, "highest_filled_state_shares": {"O": 0.93, "Si": 0.0, "Hf": 0.06, "Na": 0.0, "Ti": 0.0}, "lowest_empty_state_shares": {"O": 0.18, "Si": 0.01, "Hf": 0.0, "Na": 0.01, "Ti": 0.8}, "threshold_shift_V": -0.67, "largest_force_left_eV_per_angstrom": 0.071, "dopants": {"Na": {"effective_coordination_number": 4.15, "oxygen_bond_angstrom": 2.419, "share_of_its_oxygens_on_Si": 0.8, "share_of_its_oxygens_on_Hf": 0.3}, "Ti": {"effective_coordination_number": 4.47, "oxygen_bond_angstrom": 1.9, "share_of_its_oxygens_on_Si": 0.33, "share_of_its_oxygens_on_Hf": 0.61}}, "Si_O_Si_bridges": 39, "oxygens_on_one_Si": 18, "O_O_bonds": 0}, "structure_from_the_learned_potentials": {"cell_angstrom": [10.5, 10.5, 29.0], "elements": "O O Si Si Si O O O Si O O Si O O Si O Si O Si Si O O O O O Si O Si O O O O Si O Si Si O O Si O O O O Si O O O O O O Si O O Si O O O O O O Si O Si O Si Si O O O Si Si O O O O O O O Hf O O Hf O Hf O Hf Hf O Hf O Hf Hf O O Hf O O O Hf O O O O O O Hf O O Hf O O Hf O O Hf O Hf O Hf O Hf Hf Hf O Hf O Hf O O O Hf O O O O O O O O O Hf O O Hf Na O Ti O Ti O Na Ti O Na O O O O O O Na Ti", "tags": "111000111001100110111010000111100000001000100111101011110011111010111000221111211121221112211211222122211221112111112111122122111212121122111112111111111111111111", "positions_angstrom": [[3.775, 9.12, 10.17], [10.252, 1.019, 9.874], [1.396, 7.264, 12.82], [5.177, 0.056, 7.01], [10.236, 8.836, 7.396], [8.065, 0.122, 8.709], [3.679, 1.248, 14.633], [2.083, 0.436, 10.807], [6.607, 0.418, 16.52], [1.141, 4.42, 7.79], [4.697, 5.555, 5.829], [1.529, 3.753, 14.421], [5.801, 3.013, 15.212], [2.021, 5.082, 5.425], [1.091, 3.98, 6.223], [1.578, 8.438, 11.711], [5.242, 1.775, 14.394], [6.965, 6.523, 6.973], [9.247, 10.233, 9.738], [4.872, 4.332, 9.645], [1.083, 5.933, 9.768], [5.476, 10.496, 8.573], [8.199, 6.845, 9.403], [4.266, 1.364, 6.611], [8.49, 2.088, 6.98], [3.159, 6.142, 5.955], [2.283, 10.496, 5.639], [5.271, 9.732, 9.958], [8.509, 4.376, 14.128], [1.468, 2.897, 10.238], [5.847, 5.169, 10.663], [9.384, 10.019, 6.6], [2.674, 8.983, 6.153], [4.204, 9.258, 6.731], [2.622, 1.268, 6.623], [8.585, 3.684, 6.637], [8.774, 4.814, 7.817], [2.877, 6.382, 7.542], [1.363, 1.366, 9.669], [6.706, 0.15, 6.404], [2.934, 7.616, 5.271], [1.292, 8.655, 6.985], [3.06, 4.195, 14.318], [8.154, 0.487, 7.131], [1.854, 2.555, 6.045], [6.231, 8.441, 9.954], [3.309, 4.77, 9.509], [7.071, 9.36, 16.924], [4.933, 2.813, 10.262], [9.471, 7.399, 7.203], [5.977, 1.933, 11.289], [7.084, 4.106, 6.046], [7.25, 7.012, 11.843], [2.297, 1.123, 15.58], [5.65, 0.343, 11.052], [4.448, 6.774, 12.188], [10.009, 3.853, 5.79], [5.543, 4.683, 8.193], [3.52, 9.871, 12.7], [10.395, 7.001, 13.398], [7.632, 7.908, 10.527], [5.888, 5.246, 13.418], [2.74, 9.531, 11.342], [2.164, 1.002, 8.183], [5.89, 6.105, 12.001], [2.068, 5.464, 8.606], [1.926, 5.802, 12.315], [5.269, 2.085, 12.802], [7.459, 2.38, 11.201], [8.352, 6.4, 7.835], [6.032, 5.204, 6.719], [10.206, 9.215, 8.977], [9.405, 3.36, 22.084], [1.899, 10.22, 21.465], [7.599, 1.167, 19.721], [4.751, 5.61, 16.048], [7.378, 6.99, 18.29], [6.04, 0.413, 14.934], [3.342, 8.621, 21.914], [8.574, 9.224, 10.86], [9.902, 3.517, 18.169], [8.784, 8.528, 18.434], [9.984, 8.704, 23.729], [5.922, 3.673, 20.821], [1.93, 1.626, 23.39], [3.111, 1.584, 21.727], [4.011, 6.01, 14.033], [5.125, 5.75, 20.829], [5.88, 7.608, 16.461], [4.159, 3.402, 21.88], [8.716, 1.441, 21.879], [0.712, 10.461, 19.735], [0.003, 8.536, 19.636], [6.84, 4.777, 22.625], [6.041, 0.077, 20.77], [9.85, 6.721, 18.018], [9.796, 7.054, 21.843], [7.242, 7.767, 23.655], [5.967, 6.641, 22.704], [6.846, 2.234, 21.822], [9.91, 10.196, 21.589], [1.534, 3.576, 21.591], [2.011, 8.672, 23.544], [9.721, 10.437, 18.173], [9.856, 4.933, 11.525], [0.656, 6.947, 23.304], [1.753, 6.836, 21.605], [2.322, 1.783, 19.791], [6.036, 7.436, 19.784], [2.521, 5.162, 19.84], [1.922, 5.051, 23.613], [3.982, 2.097, 18.38], [10.241, 1.79, 20.024], [0.564, 4.904, 15.019], [8.826, 1.735, 18.356], [4.812, 7.01, 18.206], [8.75, 5.264, 21.845], [4.979, 7.775, 14.607], [1.058, 3.52, 19.488], [5.487, 1.111, 17.454], [1.108, 6.82, 19.54], [3.053, 5.197, 21.905], [0.542, 3.409, 23.285], [2.154, 9.84, 18.503], [8.412, 8.564, 22.25], [9.926, 1.444, 23.572], [3.582, 9.267, 14.594], [10.351, 5.192, 20.032], [7.97, 1.328, 16.556], [7.409, 10.357, 22.248], [3.632, 5.281, 17.927], [9.946, 5.235, 23.625], [2.726, 1.311, 17.065], [5.426, 8.412, 21.467], [7.759, 4.517, 19.963], [3.002, 7.981, 20.045], [3.972, 6.787, 22.965], [4.338, 0.045, 22.152], [5.086, 9.393, 19.23], [7.469, 6.871, 21.247], [6.886, 4.749, 15.31], [7.645, 8.982, 19.997], [7.752, 4.425, 17.128], [0.718, 10.294, 23.178], [9.151, 2.089, 14.647], [2.417, 7.542, 14.127], [3.537, 8.747, 18.359], [2.22, 6.845, 17.805], [8.736, 5.12, 18.445], [4.919, 3.895, 18.771], [8.134, 4.222, 10.262], [9.964, 5.132, 13.432], [2.394, 3.692, 17.855], [3.009, 2.031, 12.223], [4.87, 1.668, 20.182], [7.295, 6.66, 15.537], [0.805, 3.574, 12.948], [1.83, 10.133, 15.189], [1.25, 2.278, 15.089], [4.172, 9.025, 16.581], [0.691, 6.945, 16.034], [1.045, 4.592, 11.098]]}, "structure_after_r2SCAN": {"cell_angstrom": [10.5, 10.5, 29.0], "elements": "O O Si Si Si O O O Si O O Si O O Si O Si O Si Si O O O O O Si O Si O O O O Si O Si Si O O Si O O O O Si O O O O O O Si O O Si O O O O O O Si O Si O Si Si O O O Si Si O O O O O O O Hf O O Hf O Hf O Hf Hf O Hf O Hf Hf O O Hf O O O Hf O O O O O O Hf O O Hf O O Hf O O Hf O Hf O Hf O Hf Hf Hf O Hf O Hf O O O Hf O O O O O O O O O Hf O O Hf Na O Ti O Ti O Na Ti O Na O O O O O O Na Ti", "tags": "111000111001100110111010000111100000001000100111101011110011111010111000221111211121221112211211222122211221112111112111122122111212121122111112111111111111111111", "positions_angstrom": [[3.783, 9.181, 10.182], [10.256, 1.036, 9.857], [1.398, 7.406, 12.804], [5.177, 0.056, 7.01], [10.236, 8.836, 7.396], [8.065, 0.122, 8.709], [3.798, 1.43, 14.54], [2.1, 0.541, 10.784], [6.84, 0.878, 16.42], [1.141, 4.42, 7.79], [4.697, 5.555, 5.829], [1.58, 3.968, 14.395], [5.765, 3.344, 15.162], [2.021, 5.082, 5.425], [1.091, 3.98, 6.223], [1.569, 8.578, 11.696], [5.336, 2.06, 14.336], [6.965, 6.523, 6.973], [9.259, 10.252, 9.731], [4.872, 4.364, 9.642], [1.062, 5.969, 9.728], [5.476, 10.496, 8.573], [8.189, 6.871, 9.389], [4.266, 1.364, 6.611], [8.49, 2.088, 6.98], [3.159, 6.142, 5.955], [2.283, 10.496, 5.639], [5.282, 9.777, 9.978], [8.538, 4.557, 14.129], [1.418, 2.968, 10.209], [5.818, 5.212, 10.675], [9.384, 10.019, 6.6], [2.674, 8.983, 6.153], [4.204, 9.258, 6.731], [2.622, 1.268, 6.623], [8.585, 3.684, 6.637], [8.774, 4.814, 7.817], [2.877, 6.382, 7.542], [1.353, 1.435, 9.652], [6.706, 0.15, 6.404], [2.934, 7.616, 5.271], [1.292, 8.655, 6.985], [3.096, 4.452, 14.265], [8.154, 0.487, 7.131], [1.854, 2.555, 6.045], [6.245, 8.488, 9.966], [3.309, 4.787, 9.506], [7.319, 9.815, 16.788], [4.973, 2.837, 10.203], [9.471, 7.399, 7.203], [6.025, 1.992, 11.238], [7.084, 4.106, 6.046], [7.282, 7.049, 11.818], [2.463, 1.397, 15.571], [5.652, 0.402, 11.061], [4.467, 6.897, 12.169], [10.009, 3.853, 5.79], [5.543, 4.683, 8.193], [3.502, 10.052, 12.672], [10.396, 7.203, 13.402], [7.652, 7.95, 10.515], [5.942, 5.421, 13.431], [2.743, 9.644, 11.325], [2.164, 1.002, 8.183], [5.894, 6.193, 11.982], [2.068, 5.464, 8.606], [1.832, 5.944, 12.252], [5.356, 2.298, 12.731], [7.526, 2.369, 11.091], [8.352, 6.4, 7.835], [6.032, 5.204, 6.719], [10.206, 9.215, 8.977], [9.62, 3.923, 21.961], [2.114, 10.784, 21.342], [7.806, 1.751, 19.592], [4.917, 5.914, 16.023], [7.562, 7.54, 18.143], [6.284, 0.811, 14.847], [3.557, 9.184, 21.791], [8.593, 9.259, 10.864], [10.154, 4.084, 18.043], [8.983, 9.084, 18.31], [10.199, 9.267, 23.606], [6.142, 4.218, 20.729], [2.145, 2.189, 23.267], [3.326, 2.147, 21.604], [4.126, 6.226, 14.08], [5.334, 6.314, 20.702], [6.113, 8.056, 16.358], [4.374, 3.966, 21.757], [8.932, 2.004, 21.757], [0.899, 11.02, 19.619], [0.21, 9.088, 19.51], [7.056, 5.34, 22.502], [6.259, 0.617, 20.654], [10.031, 7.246, 17.912], [10.011, 7.617, 21.72], [7.458, 8.33, 23.532], [6.182, 7.204, 22.581], [7.068, 2.794, 21.721], [10.125, 10.759, 21.466], [1.75, 4.139, 21.468], [2.226, 9.235, 23.421], [9.896, 11.008, 18.08], [9.804, 5.057, 11.531], [0.871, 7.51, 23.181], [1.968, 7.399, 21.482], [2.541, 2.331, 19.671], [6.233, 7.98, 19.663], [2.715, 5.71, 19.728], [2.138, 5.614, 23.49], [4.24, 2.615, 18.272], [10.447, 2.364, 19.886], [0.603, 5.112, 14.986], [9.005, 2.328, 18.208], [5.019, 7.528, 18.07], [8.965, 5.827, 21.722], [5.038, 8.044, 14.553], [1.278, 4.049, 19.374], [5.754, 1.574, 17.383], [1.301, 7.375, 19.425], [3.268, 5.76, 21.782], [0.757, 3.972, 23.162], [2.364, 10.358, 18.422], [8.628, 9.127, 22.127], [10.141, 2.007, 23.449], [3.591, 9.462, 14.561], [10.552, 5.744, 19.915], [8.191, 1.802, 16.41], [7.624, 10.92, 22.125], [3.828, 5.789, 17.901], [10.161, 5.798, 23.502], [3.004, 1.784, 16.974], [5.642, 8.975, 21.344], [7.987, 5.067, 19.865], [3.258, 8.499, 19.921], [4.187, 7.35, 22.842], [4.553, 0.608, 22.029], [5.303, 9.922, 19.097], [7.68, 7.44, 21.12], [6.965, 5.016, 15.371], [7.853, 9.546, 19.86], [7.904, 4.756, 17.139], [0.933, 10.857, 23.055], [9.206, 2.238, 14.322], [2.447, 7.702, 14.088], [3.752, 9.282, 18.241], [2.405, 7.353, 17.685], [8.963, 5.63, 18.356], [5.153, 4.416, 18.696], [8.12, 4.292, 10.287], [9.972, 5.335, 13.436], [2.632, 4.188, 17.75], [3.064, 2.08, 12.222], [5.083, 2.2, 20.078], [7.397, 6.938, 15.422], [0.806, 3.727, 12.95], [1.94, 10.393, 15.306], [1.362, 2.487, 15.053], [4.419, 9.5, 16.451], [0.787, 7.204, 15.959], [0.977, 4.68, 11.102]]}, "run_times": ["melt and quench of 2 cells with the learned potential PET-MAD, 64 runs (162 atoms): 1,758 to 5,861 s each on 4 vCPUs (AMD EPYC, Intel Xeon).", "r²SCAN relaxation, 127 runs (162 atoms): 90 to 885 s each on 16 vCPUs (AMD EPYC, Intel Xeon).", "HSE06 single point, 4 runs (162 atoms): 445 to 780 s each on 16 vCPUs (AMD EPYC, Intel Xeon)."]}